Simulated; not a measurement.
{"title": "On fluorinated monoclinic ZrO₂(-111), with 18.0 F per nm², one Zr atom takes 2 C₂H₅ in exchange for the surface's halide", "sort": "ligand exchange", "process": "A model of a step in thermal atomic layer etching. Materials and reagents are varied systematically, so this pair needn't be a known or workable etch.", "surface": "fluorinated monoclinic ZrO₂(-111), with 18.0 F per nm². The reacting atom is one of the top Zr atoms, chosen for its bonds to F. As prepared it has 5 F and 3 O as neighbours, of which 1 F is terminal. But the starting surface here is a rebuilt form that a search found, 0.85 eV below the prepared one in r²SCAN+rVV10, in which the Zr atom has already come out onto the surface, 6.4 Å from its site, and has 6 F as neighbours. An O and an F have also traded sites 8 Å from that atom, which gives 0.2 eV of that gain.", "notation": "Each energy is that of its equation's right side less the left, so it's negative where energy is released. What isn't in square brackets is a gas.", "series": [{"series": "On fluorides and fluorinated surfaces, a metal atom takes 2 C₂H₅ in exchange for the surface's halide", "what_changes": "the surface", "here": "fluorinated monoclinic ZrO₂(-111), with 18.0 F per nm²"}, {"series": "On fluorinated monoclinic ZrO₂(-111), with 18.0 F per nm², one Zr atom takes 2 of an anionic ligand in exchange for the surface's halide", "what_changes": "the ligand", "here": "C₂H₅"}, {"series": "On fluorinated monoclinic ZrO₂(-111), with 18.0 F per nm², one Zr atom takes one C₂H₅ after another", "what_changes": "their number", "here": 2}], "method": {"slab": "The slab was cut from the bulk crystal, with 3 trilayers, of which the lowest is held. Some of the top layer's O were each exchanged for two F, at places that were sought with the learned potential PET-MAD and ranked in r²SCAN+rVV10. That layer is an oxyfluoride, with about a quarter of the F below the surface. Its back has the same ending, which is held too. For this record DFT relaxed all but the 48 held atoms of the slab's 132 (Zr₃₆O₄₈F₄₈), in a periodic cell of 11.97 by 12.18 Å at 114° (1.33 nm²) that is 30 Å high.", "dft": "Plane-wave PAW DFT in our DFT code, with a cutoff of 570 eV (around which the plane waves fade out), the Γ point alone, Gaussian smearing of 0.02 eV and a dipole correction. Each gas is one molecule in a box, at the same cutoff. Structures were converged on r²SCAN+rVV10's own forces, to 0.03 eV/Å unless a doubt says otherwise, by our optimiser, in which a learned potential only chooses the next point. Each energy is then a single point with a search for lower electronic states, magnetic ones included. The values in HSE06-D3(BJ), rev-vdW-DF2, RPBE and ωB97M-V are such single points on r²SCAN+rVV10's structures, and not those methods' own minima or saddles. RPBE has no dispersion term, so can put a state that dispersion binds, as it does a large adsorbed molecule, far too high.", "search": "Each changed surface was searched with the potential PET-MAD-S 1.6, learned from r²SCAN without spin, with D3(BJ) added, in 432 to 768 relaxations from random starts, short hot dynamics, ligands placed anew and hops of anions. Only forms in which every ligand is whole and bonded to the reacting atom, and no other metal atom has moved by over 1.6 Å, were counted. Those counts include a deeper search, from new starts and with more moves of anions, for the starting surface, the surface with 1 C₂H₅ on its Zr atom and 1 F fewer, the surface with 2 C₂H₅ on its Zr atom and 2 F fewer and the surface without its Zr atom and 4 F. The prepared surface stays the start unless DFT puts another form over 0.1 eV lower. A further search began from a form of the state before that DFT had relaxed. The vacancy was also searched without the limit on moves, which found nothing over 0.1 eV below the given form. More starts were then made from these states' forms and their relatives' (with other ligands, or more or fewer, on this slab or a like one), and most were first relaxed and ranked with a second learned potential. Such a start led DFT to the given form of [the starting surface], [the surface with 1 C₂H₅ on its Zr atom and 1 F fewer], [the surface with 2 C₂H₅ on its Zr atom and 2 F fewer] and [the surface without its Zr atom and 4 F]. This record's counts and times leave out that ranking, and the starts that weren't kept. Molecules' shapes and spins were searched with the learned potential OrbMol-v2. DFT relaxed the lowest one or few of each, and its own lowest is given. A lower form may exist."}, "known_errors": ["This sort missed our check against the temperatures at which chlorosilanes and TiCl₄ begin to etch fluoride powders, which tests only an order. Over 17 cases, the energy of an atom's whole removal from one flat face in r²SCAN+rVV10 put 28 of 38 like pairs (74%) in the measured order, where the mark was 75% and chance gives 50%. Those cases rest on seven slabs, and no other ligand or sort of surface was tested.", "A search with twice the effort and another seed led DFT to a form of one of the changed surfaces over 0.1 eV lower in 11 of 46 repeated cases (by up to 1.33 eV). Those repeats were made without any deeper search. On halides, slabs with 1.5 to 2.1 times the atoms changed 12 cases' energies by 0.076 eV on average (2.1% of their mean size), and by at most 0.22. VASP, on the same structures and where it found the same total moments, changed 26 cases' energies by 0.035 eV on average (1.3% of their mean size), and by at most 0.18. A finer k-mesh changed 24 cases' energies by 0.007 eV on average (0.2% of their mean size), and by at most 0.08.", "With two or more ligands on the atom, one search alone can miss a far lower form. ", "Molecules and crystals passed our check of the changes between like cases, against measured or tabulated enthalpies, which include the vibrations that these energies lack. r²SCAN+rVV10's mean errors, with their shares of the enthalpies' mean size, were 0.17 eV (5%) for 19 sublimations of halides, 0.10 eV (9%) for 13 gaseous dimers and adducts, 0.31 eV (33%) for 9 gas reactions that each exchange two to four F for Cl (half of it from InF₃ alone) and 0.33 eV (35%) for 4 reactions that form gaseous acetylacetonates. In the first two groups its values mostly lie above the enthalpies. On r²SCAN+rVV10's structures the four shares were 4, 8, 50 and 52% in HSE06-D3(BJ); 11, 10, 39 and 46% in rev-vdW-DF2; 43, 42, 41 and 53% in RPBE; 4, 5, 35 and 24% in ωB97M-V.", "Energies are electronic ones, extrapolated to no smearing, with no zero-point, thermal or entropy terms and no spin–orbit coupling. They hold for this slab and coverage, and the slab's size wasn't varied for this case.", "These are differences between minima. No barrier was calculated, nor any decomposition of the ligands, and each gas is the one written molecule, though some would condense or form larger ones."], "doubts": ["Some of these results are doubtful; see the notes after them."], "values": [{"quantity": "energy to take up the last ligand from its acid", "definition": "[the surface with 1 C₂H₅ on its Zr atom and 1 F fewer] + C₂H₆ → [the surface with 2 C₂H₅ on its Zr atom and 2 F fewer] + HF", "eV": {"r²SCAN+rVV10": 2.34, "HSE06-D3(BJ)": 2.19, "rev-vdW-DF2": 2.3, "RPBE": 2.57, "ωB97M-V": 2.27}, "agreement": "The 4 methods with dispersion agree on the sign, and span 0.15 eV, or 6% of r²SCAN+rVV10's value. RPBE, without dispersion, has the same sign as r²SCAN+rVV10."}, {"quantity": "energy for the atom to leave with its ligands", "definition": "[the surface with 2 C₂H₅ on its Zr atom and 2 F fewer] → [the surface without its Zr atom and 4 F] + ZrF₂(C₂H₅)₂", "eV": {"r²SCAN+rVV10": 3.1, "HSE06-D3(BJ)": 2.93, "rev-vdW-DF2": 2.35, "RPBE": 0.09, "ωB97M-V": 3.24}, "agreement": "The 4 methods with dispersion agree on the sign, and span 0.89 eV, or 29% of r²SCAN+rVV10's value. RPBE, without dispersion, has the same sign as r²SCAN+rVV10."}, {"quantity": "energy for the atom to leave as its plain halide", "definition": "[the starting surface] → [the surface without its Zr atom and 4 F] + ZrF₄", "eV": {"r²SCAN+rVV10": 2.66, "HSE06-D3(BJ)": 2.46, "rev-vdW-DF2": 2.09, "RPBE": 0.89, "ωB97M-V": 2.71}, "agreement": "The 4 methods with dispersion agree on the sign, and span 0.62 eV, or 23% of r²SCAN+rVV10's value. RPBE, without dispersion, has the same sign as r²SCAN+rVV10."}, {"quantity": "energy of the whole removal from this site", "definition": "[the starting surface] + 2 C₂H₆ → [the surface without its Zr atom and 4 F] + ZrF₂(C₂H₅)₂ + 2 HF", "eV": {"r²SCAN+rVV10": 7.63, "HSE06-D3(BJ)": 7.25, "rev-vdW-DF2": 6.99, "RPBE": 5.98, "ωB97M-V": 7.63}, "agreement": "The 4 methods with dispersion agree on the sign, and span 0.64 eV, or 8% of r²SCAN+rVV10's value. RPBE, without dispersion, has the same sign as r²SCAN+rVV10."}, {"quantity": "energy to take up the last ligand from another reagent", "definition": "[the surface with 1 C₂H₅ on its Zr atom and 1 F fewer] + Zn(C₂H₅)₂ → [the surface with 2 C₂H₅ on its Zr atom and 2 F fewer] + ZnF(C₂H₅)", "eV": {"r²SCAN+rVV10": 1.02, "HSE06-D3(BJ)": 0.98, "rev-vdW-DF2": 1.03, "RPBE": 1.29, "ωB97M-V": 1.01}, "agreement": "The 4 methods with dispersion agree on the sign, and span 0.05 eV, or 5% of r²SCAN+rVV10's value. RPBE, without dispersion, has the same sign as r²SCAN+rVV10."}, {"quantity": "energy of the whole removal from this site by that reagent", "definition": "[the starting surface] + 2 Zn(C₂H₅)₂ → [the surface without its Zr atom and 4 F] + ZrF₂(C₂H₅)₂ + 2 ZnF(C₂H₅)", "eV": {"r²SCAN+rVV10": 4.99, "HSE06-D3(BJ)": 4.82, "rev-vdW-DF2": 4.46, "RPBE": 3.42, "ωB97M-V": 5.11}, "agreement": "The 4 methods with dispersion agree on the sign, and span 0.65 eV, or 13% of r²SCAN+rVV10's value. RPBE, without dispersion, has the same sign as r²SCAN+rVV10."}], "notes": ["In the search for the surface with 1 C₂H₅ on its Zr atom and 1 F fewer, the learned potential met a form 0.47 eV below the given one, in which a ligand broke up or bonded to another atom than a metal's, and which DFT didn't calculate. That potential is unreliable where electrons pass to such a metal: it put a hydride on ZrF₄ 2.2 eV lower with its H moved to an F, which in r²SCAN+rVV10 is 2.7 eV higher.", "With 1 C₂H₅, 1 of the surface's own O has changed site. That state's energy includes this, on which the methods can differ much.", "With 1 C₂H₅, the Zr atom has moved 6.5 Å from its place in the rebuilt surface.", "In the search for the surface with 2 C₂H₅ on its Zr atom and 2 F fewer, the learned potential met a form 1.31 eV below the given one, in which a ligand broke up or bonded to another atom than a metal's, and which DFT didn't calculate. That potential is unreliable where electrons pass to such a metal: it put a hydride on ZrF₄ 2.2 eV lower with its H moved to an F, which in r²SCAN+rVV10 is 2.7 eV higher.", "With 2 C₂H₅, a form with a ligand on a neighbouring atom may lie lower.", "With 2 C₂H₅, 1 of the surface's own O has changed site. That state's energy includes this, on which the methods can differ much.", "With 2 C₂H₅, the Zr atom has moved 6.5 Å from its place in the rebuilt surface."], "states": {"about": "All of these are r²SCAN+rVV10's, unless a key names another method. An atom's number is its place in the cell, and a bonded neighbour is any atom within about 1.3 times the sum of the covalent radii. A slab's gap and edges are those of the whole thin slab at its k-points, surface states and underside included, so they aren't the material's own. Where a molecule has no bound empty level, its LUMO is a state of its box. The dipole is the whole cell's, and is positive where its positive end is on top. Numbers differ from state to state. Positions are those of the reacting atom, its ligands and their bonded neighbours, or of the atoms around a vacancy, with the vacuum along +z.", "each": [{"state": "the starting surface", "formula": "Zr₃₆O₄₈F₄₈", "other_starts_relaxed_by_dft_lie_higher_by_eV": [0.19, 0.33, 0.33, 0.37, 0.37, 0.43, 0.43, 0.85], "bonded_neighbours_Å": {"Zr112": "F128 1.89, F131 1.89, F95 1.90, F124 2.22, F130 2.22, F127 2.24"}, "bonds_that_tie_it_to_the_surface_Å": {"Zr112": [2.22, 2.22, 2.24]}, "bader_charges_e": {"Zr112": 2.82}, "gap_eV": {"r²SCAN+rVV10": 4.6, "HSE06-D3(BJ)": 5.74}, "band_edges_from_the_vacuum_eV": {"r²SCAN+rVV10": {"highest_filled": -9.79, "lowest_empty": -5.18}, "HSE06-D3(BJ)": {"highest_filled": -10.65, "lowest_empty": -4.91}}, "dipole_e_Å": -0.2, "positions_Å": "F95 0.27 -3.77 18.82; Zr112 -0.48 -2.16 18.16; F124 -1.20 -0.70 16.65; F127 0.88 -2.41 16.40; F128 -1.99 -1.82 19.26; F130 -1.85 -3.40 16.92; F131 0.73 -0.84 18.77"}, {"state": "the surface with 1 C₂H₅ on its Zr atom and 1 F fewer", "formula": "Zr₃₆C₂H₅O₄₈F₄₇", "other_starts_relaxed_by_dft_lie_higher_by_eV": [0.26, 0.46, 0.46, 0.51, 0.82, 0.99, 1.0, 1.0, 1.02], "bonded_neighbours_Å": {"Zr112": "F101 1.89, F128 2.15, F131 2.17, F125 2.20, F121 2.22, C132 2.18, C133 2.62, H138 2.24"}, "bonds_that_tie_it_to_the_surface_Å": {"Zr112": [2.15, 2.17, 2.2, 2.22]}, "ligands'_bonds_to_metal_atoms_Å": ["C₂H₅: C132–Zr112 2.18, C133–Zr112 2.62"], "rise_from_its_starting_place_Å": -0.6, "bader_charges_e": {"Zr112": 2.58, "C132": -0.37, "sum over the ligands": -0.34}, "gap_eV": {"r²SCAN+rVV10": 2.18, "HSE06-D3(BJ)": 3.06}, "dipole_e_Å": 0.23}, {"state": "the surface with 2 C₂H₅ on its Zr atom and 2 F fewer", "formula": "Zr₃₆C₄H₁₀O₄₈F₄₆", "other_starts_relaxed_by_dft_lie_higher_by_eV": [0.62, 0.75, 0.92, 0.93, 1.1, 1.69, 1.69, 1.69, 1.78], "bonded_neighbours_Å": {"Zr111": "F127 2.17, F130 2.20, F124 2.20, F120 2.25, C131 2.19, C138 2.20, C132 2.62, C139 2.63, H136 2.22, H143 2.23"}, "bonds_that_tie_it_to_the_surface_Å": {"Zr111": [2.17, 2.2, 2.2, 2.25]}, "ligands'_bonds_to_metal_atoms_Å": ["C₂H₅: C131–Zr111 2.19, C132–Zr111 2.62", "C₂H₅: C138–Zr111 2.20, C139–Zr111 2.63"], "rise_from_its_starting_place_Å": -0.52, "bader_charges_e": {"Zr111": 2.4, "C131": -0.4, "C138": -0.38, "sum over the ligands": -0.77}, "gap_eV": {"r²SCAN+rVV10": 2.05, "HSE06-D3(BJ)": 2.91}, "band_edges_from_the_vacuum_eV": {"r²SCAN+rVV10": {"highest_filled": -6.11, "lowest_empty": -4.06}, "HSE06-D3(BJ)": {"highest_filled": -6.71, "lowest_empty": -3.8}}, "dipole_e_Å": 0.59, "positions_Å": "Zr111 6.39 1.80 17.64; F120 7.70 3.10 16.35; F124 5.00 3.22 16.69; F127 7.67 0.71 16.28; F130 4.76 0.45 17.03; C131 6.95 0.34 19.18; C132 8.37 0.87 19.08; H133 6.84 -0.67 18.78; H134 6.52 0.40 20.17; H135 9.08 0.16 18.65; H136 8.47 1.77 18.41; H137 8.74 1.25 20.03; C138 6.33 3.33 19.22; C139 4.92 2.87 19.54; H140 7.02 3.24 20.06; H141 6.38 4.34 18.80; H142 4.81 2.52 20.56; H143 4.58 1.98 18.94; H144 4.16 3.62 19.32"}, {"state": "C₂H₆", "formula": "C₂H₆", "bonded_neighbours_Å": {"H1": "C2 1.09"}, "bader_charges_e": {"H1": -0.02, "C2": 0.06}}, {"state": "HF", "formula": "HF", "bonded_neighbours_Å": {"H1": "F2 0.92"}, "bader_charges_e": {"H1": 0.72, "F2": -0.72}}, {"state": "the surface without its Zr atom and 4 F", "formula": "Zr₃₅O₄₈F₄₄", "other_starts_relaxed_by_dft_lie_higher_by_eV": [0.06, 0.09, 0.1, 0.12, 0.15, 1.17, 1.21, 1.3, 1.33, 1.37], "bonded_neighbours_Å": {"F123": "Zr105 1.89", "F126": "Zr111 1.89", "F121": "Zr102 1.89", "Zr105": "F123 1.89, F99 2.23, O92 2.12, O109 2.15, O89 2.19, O86 2.23, O79 2.25", "F124": "Zr106 1.90", "Zr112": "F127 1.88, F117 2.12, F100 2.24, F114 2.41, O85 2.06, O109 2.15, O89 2.16", "Zr106": "F124 1.90, F119 2.19, O88 2.11, O108 2.13, O85 2.16, O91 2.25, O80 2.30"}, "gap_eV": {"r²SCAN+rVV10": 4.55, "HSE06-D3(BJ)": 5.69}, "dipole_e_Å": 0.01, "positions_Å": "Zr105 8.45 9.46 14.56; Zr106 14.61 13.20 14.60; Zr112 11.37 10.92 15.24; F121 5.50 10.90 16.69; F123 8.24 9.57 16.44; F124 14.81 12.93 16.47; F126 4.81 7.33 17.01"}, {"state": "ZrF₂(C₂H₅)₂", "formula": "ZrC₄H₁₀F₂", "other_starts_relaxed_by_dft_lie_higher_by_eV": [0.01], "bonded_neighbours_Å": {"Zr1": "F2 1.91, F3 1.91, C4 2.21, C11 2.22, C5 2.73, C12 2.89"}, "bader_charges_e": {"Zr1": 2.42, "F2": -0.71, "F3": -0.71, "C4": -0.44, "C11": -0.44}, "homo_lumo_gap_eV": {"r²SCAN+rVV10": 4.39, "HSE06-D3(BJ)": 5.4}, "positions_Å": "Zr1 8.01 10.14 8.03; F2 7.11 11.75 8.52; F3 7.89 9.77 6.16; C4 10.10 10.39 8.71; C5 9.66 10.47 10.18; H6 10.66 11.27 8.40; H7 10.70 9.50 8.51; H8 9.57 11.50 10.52; H9 10.33 9.94 10.87; H10 8.67 10.00 10.38; C11 7.13 8.31 8.94; C12 8.34 7.37 8.82; H13 6.75 8.36 9.96; H14 6.31 7.97 8.30; H15 9.08 7.56 9.60; H16 8.06 6.32 8.89; H17 8.86 7.47 7.86"}, {"state": "ZrF₄", "formula": "ZrF₄", "bonded_neighbours_Å": {"Zr1": "F5 1.90, F3 1.90, F2 1.90, F4 1.90"}, "bader_charges_e": {"Zr1": 2.75, "F5": -0.69}}, {"state": "Zn(C₂H₅)₂", "formula": "ZnC₄H₁₀", "bonded_neighbours_Å": {"Zn1": "C2 1.93, C9 1.93"}, "bader_charges_e": {"Zn1": 0.78, "C9": -0.31}}, {"state": "ZnF(C₂H₅)", "formula": "ZnC₂H₅F", "bonded_neighbours_Å": {"Zn1": "F2 1.74, C3 1.90"}, "bader_charges_e": {"Zn1": 0.99, "F2": -0.72, "C3": -0.27}}]}, "notes_on_the_results": {"doubts": ["In the surface with 1 C₂H₅ on its Zr atom and 1 F fewer, 4 atoms that lay over 6 Å from the site have moved by over 0.9 Å, so its energy includes a wider rearrangement, and may depend on the cell.", "In the surface with 2 C₂H₅ on its Zr atom and 2 F fewer, 3 atoms that lay over 6 Å from the site have moved by over 0.9 Å, so its energy includes a wider rearrangement, and may depend on the cell."]}, "run_times": ["r²SCAN+rVV10 relaxation in our DFT code, with the learned potential PET-MAD choosing the steps, 50 runs (127 to 144 atoms): 41 to 639 s each on 16 vCPUs (AMD EPYC, AMD EPYC 9755, Intel Xeon).", "r²SCAN+rVV10 single point in our DFT code, with a search for lower electronic states, 50 runs (127 to 144 atoms): 79 to 414 s each on 16 vCPUs (AMD EPYC, AMD EPYC 9755, Intel Xeon).", "search for low forms with the learned potential PET-MAD and D3(BJ), 12 runs (127 to 144 atoms): 1,293 to 5,855 s each on 16 vCPUs (AMD EPYC, Intel Xeon).", "search for low forms with the learned potential PET-MAD and D3(BJ), 2 runs (132 atoms): 2,909 to 4,368 s each on 32 vCPUs (AMD EPYC, Intel Xeon).", "rev-vdW-DF2 single point in our DFT code, with a search for lower electronic states, 5 runs (127 to 144 atoms): 92 to 247 s each on 16 vCPUs (AMD EPYC 9755).", "RPBE single point in our DFT code, with a search for lower electronic states, 5 runs (127 to 144 atoms): 79 to 165 s each on 16 vCPUs (AMD EPYC 9755).", "HSE06-D3(BJ) single point in our DFT code, with a search for lower electronic states, 5 runs (127 to 144 atoms): 18 to 29 s each on one H100.", "ωB97M-V single point in our DFT code, with a search for lower electronic states, 5 runs (127 to 144 atoms): 46 to 63 s each on one H100.", "search for a molecule's low forms with the learned potential OrbMol-v2, 6 runs (2 to 17 atoms): 11 to 90 s each on 8 vCPUs (AMD EPYC, Intel Xeon).", "r²SCAN+rVV10 relaxation of a molecule in our DFT code, with the learned potential OrbMol-v2 choosing the steps, 7 runs (2 to 17 atoms): 12 to 201 s each on 16 vCPUs (AMD EPYC, Intel Xeon).", "r²SCAN+rVV10 single point of a molecule in our DFT code, with a search for lower electronic states, 7 runs (2 to 17 atoms): 32 to 139 s each on 8 vCPUs (AMD EPYC, Intel Xeon).", "rev-vdW-DF2 single point of a molecule in our DFT code, with a search for lower electronic states, 6 runs (2 to 17 atoms): 18 to 72 s each on 8 vCPUs (AMD EPYC, Intel Xeon).", "RPBE single point of a molecule in our DFT code, with a search for lower electronic states, 6 runs (2 to 17 atoms): 9 to 41 s each on 8 vCPUs (AMD EPYC, Intel Xeon).", "HSE06-D3(BJ) single point of a molecule in our DFT code, with a search for lower electronic states, 2 runs (2 to 8 atoms): 19 to 24 s each on 8 vCPUs (AMD EPYC).", "ωB97M-V single point of a molecule in our DFT code, with a search for lower electronic states, 2 runs (2 to 8 atoms): 65 to 66 s each on 8 vCPUs (AMD EPYC).", "HSE06-D3(BJ) single point of a molecule in our DFT code, with a search for lower electronic states (17 atoms): 41 s on 16 vCPUs (AMD EPYC).", "ωB97M-V single point of a molecule in our DFT code, with a search for lower electronic states (17 atoms): 237 s on 16 vCPUs (Intel Xeon).", "HSE06-D3(BJ) single point of a molecule in our DFT code, with a search for lower electronic states, 3 runs (5 to 15 atoms): 10 to 13 s each on one H200.", "ωB97M-V single point of a molecule in our DFT code, with a search for lower electronic states, 3 runs (5 to 15 atoms): 14 to 20 s each on one H200."]}